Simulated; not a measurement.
{"material": "amorphous Si₆₀C₄₀ at 2.569 g/cm³", "family": "covalent amorphous films", "design": {"base": "Si", "second": "C", "second_percent": 40, "third": null, "third_percent": 0, "fourth": null, "fourth_percent": 0, "packing": 102}, "nominal_atomic_percent": {"C": 40.0, "Si": 60.0}, "method": "One cell of this glass, which learned potentials quenched from the melt and DFT then relaxed. One cell's values scatter about the glass's. Springs hindered gas molecules from forming while it was hot, and where there is Si they also hinder any O from bonding to C or H. The density is an input. So fast a quench leaves far more dangling bonds than a real film has, and the composition may really crystallise or unmix. VASP then calculated the cells in r²SCAN+rVV10 at one k-point, without spin. A cell counts as relaxed if no force is over 0.15 eV/Å. A learned potential proposes how the ions follow a strain or a field, and directions in which it slides are pinned. That can leave one cell's modulus a fifth too high. The moduli are Voigt's averages, an upper bound. Neighbours are counted within 0.4 Å of the sum of their covalent radii but not across four-membered rings, and their means are over the atoms other than hydrogen. The mean bond length averages each kind of bond's median, and leaves out bonds to hydrogen. The formation energy is from the elements' crystals and molecules, whose runs had their own cutoff and k-meshes, with no correction. The electrons' responses are plain r²SCAN's. The spectrum is of independent electrons on a finer mesh, with the empty bands raised by HSE06's shift. The index is at 633 nm, from ε∞ in a finite field, with that spectrum's dispersion. A defect's absorption can pull a cell's index below √ε∞.", "check_against_measurements": {"summary": "Against measurements on deposited films, at their measured densities, this method's mean error, and its root-mean-square error in a change, were: Young's modulus 15% high and 31% (9 cases, and 4 with no value); index 31% high and 76% (10 cases, and 7 with no value); dielectric constant κ 4% low and 23% (13 cases, and 1 with no value). Over amorphous materials of all sorts, they were 1% high and 2% for 50 bond lengths, and 1% high and 13% for 53 coordination numbers. The index did no better than predicting no change. No formation energy or thermal conductivity was compared.", "properties": {"Young's modulus": {"bar": "missed, with an error in a change of 31%, against a bar of 22% and 143% for predicting no change", "least_change_taken_as_resolved": "37%"}, "dielectric constant κ": {"bar": "missed, with an error in a change of 23%, against a bar of 15% and 40% for predicting no change", "least_change_taken_as_resolved": "27%"}, "mean bond length": {"bar": "missed, with an error in a change of 2.7% among films, against a bar of 2% and 22% for predicting no change", "least_change_taken_as_resolved": "4%"}, "mean coordination number": {"bar": "missed, with an error in a change of 13% (15% among films), against a bar of 10% and 69% for predicting no change", "least_change_taken_as_resolved": "17%"}}, "failed": {"refractive index": "an error in a change of 76%, against a bar of 3.5% and 18% for predicting no change"}}, "atoms_in_the_cell": {"C": 40, "Si": 60}, "density_g_per_cm3": 2.569, "youngs_modulus_gpa": 197.182, "mean_coordination": 3.9, "mean_bond_length_angstrom": 2.031, "formation_energy_ev_per_atom": 0.249, "pressure_gpa": -9.599, "static_dielectric_constant": 14.893, "refractive_index": 3.228, "bulk_modulus_gpa": 93.513, "shear_modulus_gpa": 85.838, "electronic_dielectric_constant": 10.413, "hse06_gap_between_levels_at_gamma_ev": 0.729, "failures": [], "structure_from_the_learned_potential": {"cubic_cell_side_angstrom": 11.186, "positions_angstrom": {"C": [[8.883, 10.844, 9.849], [1.956, 1.456, 11.167], [7.533, 2.486, 10.846], [5.078, 0.589, 0.355], [9.915, 4.449, 9.584], [9.611, 7.608, 10.002], [2.95, 1.771, 8.016], [4.92, 3.539, 9.705], [1.385, 0.388, 5.386], [2.788, 4.669, 6.83], [6.158, 4.936, 1.212], [3.159, 10.477, 9.336], [2.866, 7.371, 8.415], [0.126, 1.515, 2.578], [1.941, 4.387, 9.592], [11.008, 10.024, 0.685], [0.256, 9.075, 8.816], [8.213, 3.881, 5.697], [1.543, 7.057, 0.359], [3.23, 9.123, 1.026], [10.759, 6.592, 2.787], [10.396, 9.637, 3.832], [0.624, 4.139, 1.111], [0.419, 0.648, 8.352], [8.969, 5.171, 0.878], [9.445, 1.153, 4.995], [8.774, 2.123, 7.989], [10.271, 1.831, 10.932], [6.066, 0.76, 8.715], [8.306, 8.423, 2.476], [8.225, 2.936, 2.729], [4.112, 6.114, 11.042], [0.244, 3.184, 6.751], [8.513, 0.255, 1.815], [7.733, 5.8, 3.753], [3.108, 0.417, 2.707], [0.225, 6.142, 7.548], [3.536, 3.288, 1.334], [5.479, 3.58, 3.951], [2.09, 3.076, 3.99]], "Si": [[6.605, 2.121, 3.416], [4.713, 7.766, 7.898], [8.291, 3.441, 9.252], [2.066, 6.361, 6.984], [7.996, 5.818, 5.767], [7.562, 0.742, 5.204], [10.569, 7.507, 8.443], [2.358, 9.877, 5.878], [5.817, 1.878, 10.228], [2.134, 9.105, 8.518], [0.258, 4.465, 8.375], [4.624, 4.33, 0.282], [1.829, 1.202, 3.74], [1.308, 8.842, 1.13], [2.043, 0.81, 9.417], [5.919, 8.577, 9.891], [8.662, 1.012, 0.119], [6.376, 9.293, 2.789], [1.549, 4.044, 5.578], [3.769, 9.908, 2.646], [6.006, 5.296, 3.118], [2.221, 7.679, 4.849], [3.252, 3.625, 8.401], [0.326, 0.851, 0.779], [1.301, 1.59, 6.977], [7.67, 3.815, 1.103], [4.302, 0.301, 8.079], [1.995, 3.379, 0.126], [9.539, 9.872, 2.086], [6.252, 3.617, 5.846], [8.869, 8.612, 4.39], [10.912, 5.241, 4.178], [9.949, 1.097, 9.109], [3.782, 6.323, 3.37], [10.17, 9.403, 10.244], [6.025, 6.309, 10.88], [9.184, 5.977, 10.434], [0.171, 10.233, 7.404], [3.626, 3.846, 3.225], [10.754, 10.93, 5.163], [2.552, 6.251, 10.008], [3.524, 1.361, 1.174], [7.197, 10.445, 9.163], [8.708, 4.225, 3.958], [5.909, 5.794, 6.981], [7.031, 1.622, 7.313], [4.682, 9.769, 6.475], [0.494, 5.957, 1.316], [8.838, 6.59, 2.42], [10.098, 6.828, 6.139], [10.292, 3.735, 0.1], [9.427, 1.481, 3.028], [6.749, 9.742, 5.053], [3.359, 7.192, 1.189], [9.552, 2.668, 6.337], [4.255, 10.06, 10.851], [6.328, 4.74, 9.045], [6.452, 0.277, 1.893], [0.476, 8.217, 3.334], [0.574, 3.352, 2.841]]}}, "structure_relaxed_by_dft": {"cubic_cell_side_angstrom": 11.186, "positions_angstrom": {"C": [[8.88, 10.845, 9.869], [1.96, 1.477, 11.127], [7.534, 2.494, 10.848], [5.085, 0.567, 0.352], [9.932, 4.461, 9.569], [9.579, 7.636, 10.032], [2.948, 1.773, 7.982], [4.916, 3.52, 9.693], [1.39, 0.396, 5.388], [2.72, 4.689, 6.807], [6.178, 4.956, 1.195], [3.152, 10.48, 9.325], [2.845, 7.389, 8.406], [0.121, 1.519, 2.57], [1.957, 4.413, 9.562], [11.042, 10.053, 0.704], [0.235, 9.096, 8.863], [8.16, 3.871, 5.718], [1.56, 7.057, 0.336], [3.252, 9.131, 1.041], [10.8, 6.561, 2.804], [10.441, 9.642, 3.831], [0.66, 4.14, 1.077], [0.412, 0.672, 8.363], [9.008, 5.159, 0.882], [9.439, 1.152, 4.993], [8.765, 2.119, 7.99], [10.276, 1.848, 10.933], [6.066, 0.72, 8.711], [8.417, 8.397, 2.459], [8.225, 2.937, 2.731], [4.123, 6.111, 11.022], [0.222, 3.19, 6.725], [8.515, 0.249, 1.826], [7.721, 5.818, 3.751], [3.047, 0.451, 2.655], [0.173, 6.198, 7.501], [3.563, 3.271, 1.318], [5.473, 3.546, 3.941], [2.089, 3.077, 3.971]], "Si": [[6.612, 2.082, 3.4], [4.68, 7.77, 7.852], [8.304, 3.45, 9.249], [2.009, 6.39, 6.972], [7.923, 5.799, 5.787], [7.568, 0.7, 5.212], [10.482, 7.569, 8.414], [2.348, 9.878, 5.854], [5.819, 1.865, 10.239], [2.1, 9.108, 8.555], [0.265, 4.495, 8.31], [4.631, 4.329, 0.269], [1.806, 1.221, 3.726], [1.327, 8.842, 1.104], [2.034, 0.819, 9.395], [5.876, 8.547, 9.873], [8.668, 1.041, 0.147], [6.439, 9.035, 2.693], [1.503, 4.057, 5.529], [3.537, 9.899, 2.796], [6.003, 5.302, 3.107], [2.211, 7.668, 4.886], [3.234, 3.646, 8.348], [0.347, 0.863, 0.773], [1.287, 1.6, 6.977], [7.688, 3.819, 1.103], [4.284, 0.278, 8.056], [2.024, 3.391, 0.086], [9.589, 9.883, 2.084], [6.198, 3.601, 5.843], [8.962, 8.575, 4.405], [10.889, 5.113, 4.114], [9.945, 1.115, 9.121], [3.773, 6.297, 3.37], [10.178, 9.414, 10.289], [6.029, 6.31, 10.868], [9.271, 5.983, 10.466], [0.177, 10.242, 7.433], [3.629, 3.805, 3.209], [10.764, 10.942, 5.16], [2.561, 6.25, 9.988], [3.51, 1.361, 1.135], [7.172, 10.455, 9.284], [8.662, 4.23, 3.984], [5.848, 5.753, 6.973], [7.006, 1.627, 7.302], [4.688, 9.775, 6.417], [0.528, 5.953, 1.315], [8.884, 6.569, 2.415], [9.852, 6.994, 6.281], [10.33, 3.737, 0.077], [9.435, 1.491, 3.025], [6.781, 9.684, 4.944], [3.383, 7.192, 1.186], [9.536, 2.666, 6.338], [4.223, 10.064, 10.865], [6.318, 4.723, 9.042], [6.452, 0.176, 1.931], [0.513, 8.202, 3.336], [0.596, 3.348, 2.799]]}}, "run_times": ["melt and quenches on learned NEPs in LAMMPS, and an anneal on PET-MAD-S 1.6, 6 runs (100 atoms): 2,850 to 3,873 s each on 4 vCPUs (AMD EPYC, Intel Xeon).", "r²SCAN+rVV10 relaxation in VASP, 6 runs (100 atoms): 194 to 805 s each on 16 vCPUs (AMD EPYC, Intel Xeon).", "r²SCAN response to a field in VASP, 3 runs (100 atoms): 618 to 1,530 s each on 16 vCPUs (AMD EPYC, Intel Xeon).", "r²SCAN+rVV10 force constants in VASP, 3 runs (100 atoms): 358 to 576 s each on 16 vCPUs (AMD EPYC, Intel Xeon).", "r²SCAN+rVV10 elastic constants in VASP, 6 runs (100 atoms): 409 to 1,046 s each on 16 vCPUs (AMD EPYC, Intel Xeon).", "HSE06 levels in VASP, 4 runs (100 atoms): 73 to 770 s each on 16 vCPUs (AMD EPYC, Intel Xeon).", "r²SCAN optical spectrum in VASP, 4 runs (100 atoms): 283 to 611 s each on 16 vCPUs (AMD EPYC, Intel Xeon).", "r²SCAN response to a field in VASP, with no result: 75 s on 16 vCPUs (AMD EPYC)."]}